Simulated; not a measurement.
{"formula": "AgInGeTe4", "space_group": "I-4", "property": "point defect", "of": {"defect": "In vacancy"}, "method": {"name": "HSE06 supercell at one k-point, with the atoms held where r²SCAN+rVV10 left them after a search in PBEsol, and corrected for its size", "program": "VASP 6.6.1, with our DFT code for the band gap and the permittivities, and pydefect 0.10.1 for the correction"}, "notes": ["Charges from +1 to −3 were calculated, in a supercell of 56 atoms whose images lie 12.3 Å apart. There, at one mean-value k-point, away from Γ, VASP relaxed 22 defect structures with PBEsol, and then, with r²SCAN+rVV10, the best at each charge that the defect held. A relaxation stops, often at its first step in the second functional, once it is predicted to gain under 4 meV more in the first or 8 meV in the second, and that gain is counted. One that runs out of steps may have up to 50 meV left. The size correction (after Kumagai and Oba) uses a static permittivity of 13.3 to 14.3 by axis.", "The remaining notes are on the crystal's structure and ground state.", "r²SCAN+rVV10 puts Cu's and Ag's filled d levels too high, so such a compound's gap is typically 0.6 to 1.1 eV too narrow, and can close.", "With spin–orbit coupling a gap in r²SCAN+rVV10 is usually too narrow, so it needn't be nearer the real one than the gap without."], "caution": "Some of these results are doubtful; see the notes after them.", "structure": {"cell": {"a": 6.145, "c": 11.901}, "sites": [["Ag", "2a", 0, 0, 0], ["In", "2c", 0, 0.5, 0.25], ["Ge", "2b", 0, 0, 0.5], ["Te", "8g", 0.2054, 0.2677, 0.6329]], "relaxed_in": "r²SCAN+rVV10", "starting_structure": "a guess, made by putting other elements into another crystal's structure, and relaxing or resizing it with learned potentials"}, "values": {"host_band_gap_eV": 1.35, "stable_charges": [1, -1, -3], "further_charges_may_be_stable": true, "transition_levels": [{"charges": "+1/-1", "above_valence_band_eV": 0.17, "below_conduction_band_eV": 1.17}, {"charges": "-1/-3", "above_valence_band_eV": 1.09, "below_conduction_band_eV": 0.26}]}, "ground_state": {"method": "r²SCAN+rVV10", "program": "our DFT code", "energy_above_hull_meV_per_atom": 0, "magnetic_order": "none"}, "notes_on_the_results": {"notes": ["VASP then ran HSE06 on five of the defect's structures and on the perfect cell, with the atoms held. Those are the states that were stable in r²SCAN or might become so, and the hybrid hasn't tested any other charge. The valence-band top is the perfect cell's highest level, moved by r²SCAN's step from its k-point to the true top, and the gap of 1.3 eV is HSE06's by our DFT code. These values leave out spin–orbit coupling, which narrows the ground state's gap by 0.24 eV.", "As the Fermi level rises through the gap, the defect's charge goes from +1 to −1, then −3. (+1/−1) lies 0.17 eV above the valence-band top and 1.17 eV below the conduction-band bottom. It takes more than one electron at once (negative U), and there the charge 0 lies 0.14 eV higher by a hydrogen-like estimate. (−1/−3) lies 1.09 eV above the valence-band top and 0.26 eV below the conduction-band bottom. It takes more than one electron at once, but there the charge −2 lies 0.00 eV higher, so near that a negative U isn't shown.", "Counting from the valence-band top, the study from r²SCAN+rVV10's energies, in the same gap, has (0/−1) shallow, about 0.031 eV from the valence-band top by a hydrogen-like model; (−1/−2) at 0.94 eV; (−2/−3) at 1.06 eV.", "At a charge of −3, its 4 nearest Te (at first 2.82 Å away) move about 0.4 Å inwards. At a charge of −1, one Te atom nearby moves 1.1 Å towards the site, and then has 1 Ag at 2.79 Å, 1 Ge at 2.82 Å and 1 Te at 2.87 Å, while one other Te atom moves 1.0 Å towards the site. At a charge of +1, one Te atom nearby moves 2.6 Å, into the empty site, and then has 3 Te at 2.91 Å.", "At a charge of −1 or above, the vacancy's holes can bond the anions around it in many ways. So further starting structures brought those anions together, or moved one towards the empty site. The most promising new structures, if any, were also relaxed in r²SCAN+rVV10, and count where it finds them clearly lower. A still lower one isn't ruled out. That near the conduction-band bottom, and at so high a charge, (−1/−3) may not lie in the gap at all, given the error of the correction for the cell's size. Not every starting structure settled in the search for a distortion that traps a hole at a charge of −3, so a lower state at a charge of −2 may have been missed.", "At a charge of +1 it has in effect become Te on In's site beside a vacancy of Te. No barrier to that change was calculated, so a plain vacancy may persist, with other levels. Only the nearest neighbours are listed, so longer bonds may be left out.", "The study in r²SCAN has these doubts, which the hybrid hasn't tested. With the Fermi level at the valence-band top, Ge on In's site and a distant vacancy of Ge together cost 0.9 eV less, so there this vacancy may turn into such a pair. With the Fermi level at the conduction-band bottom, Ag on In's site and a distant vacancy of Ag together cost 0.8 eV less, so there this vacancy may turn into such a pair.", "A charge of 0 came out stable in r²SCAN, and here its energy is only an estimate, so the level that skips it may be false."], "on_the_method": {"known_error": "This sort of defect wasn't checked systematically, but donors' levels deeper than 0.1 eV were 0.3 eV from measured ones on average, and anion vacancies' 0.5 eV."}}, "run_times": {"this_property": ["Our DFT code, r²SCAN single point, 2 runs (7 atoms): 10 s (4×4×4 k-mesh) and 28 s (200 k-points) on 4 vCPUs (AMD EPYC).", "Our DFT code, r²SCAN single point with band energies, 2 runs (7 atoms, 5×5×5 k-mesh): 14 s (bands at 6 k-points) and 27 s (bands at 87 k-points) on 4 vCPUs (AMD EPYC).", "Our DFT code, HSE06 single point with band energies (7 atoms, 75 k-points, bands at 2 k-points): 72 s on 16 vCPUs (AMD EPYC).", "Our DFT code, HSE06 single point (7 atoms, 75 k-points): 80 s on 16 vCPUs (AMD EPYC).", "Our DFT code, r²SCAN single point with band energies (7 atoms, 75 k-points, bands at 4 k-points): 8 s on 4 vCPUs (AMD EPYC).", "Our DFT code, r²SCAN DFPT Γ-point phonons, permittivity and Born charges with their ground state (7 atoms, 5×5×5 k-mesh, 7×7×7 k-mesh for the density and further k-points of its own for the field's response): 2.8 min on 16 vCPUs (AMD EPYC).", "pydefect, finite-size charge corrections, 28 runs: 2 to 3 s each on 4 vCPUs, summing to 58 s.", "Its runs, timed or not, include those on the perfect crystal, and the semilocal search for the defect's structures."]}}